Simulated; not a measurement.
{"formula": "SrCoPuO6", "space_group": "P-31c", "property": "effective masses", "method": {"name": "r²SCAN+U without spin–orbit coupling or phonons, as the bare bands' conductivity masses, averaged over each edge's carriers at 300 K", "program": "The DFT code and BoltzTraP2 26.3.1", "known_error": "We have no test on magnets or on bands as narrow as its electrons', whose masses depend strongly on the functional and the U, and whose real carriers often hop as small polarons."}, "notes": ["A carrier's mass is the harmonic mean over directions.", "The distance to the next band is the least at one k-point, among the states within 0.1 eV of the edge.", "A density-of-states mass is that of one band with both spins which would hold as many carriers.", "The moments are held in their order, which a real crystal may have lost at 300 K. Another order, even of nearly the same energy, can halve or double a heavy mass.", "These masses can depend strongly on the U, and with the same U two codes differed by a quarter in one of our tests. Real carriers in such a crystal may hop as small polarons, which are left out.", "In reality an actinide's 5f bands are much changed by spin–orbit coupling and by correlation, which are left out, so the figures for any edge that is made of them are only a rough guide.", "The remaining notes are on the crystal's structure and ground state.", "A partly filled 5f shell has several states in r²SCAN, and a calculation can end in one that is up to 0.1 eV per atom above the lowest, with another gap and another ranking of the magnetic orders.", "r²SCAN puts the filled 5f levels of plutonium too high and the empty ones too low, so the real gap may be much wider than r²SCAN's, as it was by 1.5 to 2 eV in our tests of three dioxides.", "With spin–orbit coupling a gap in r²SCAN+U is usually too narrow, so it needn't be nearer the real one than the gap without.", "r²SCAN+U can choose the wrong magnetic order, or give one to a crystal that really has none."], "caution": "Some of these results are doubtful; see the notes after them.", "values": {"electron_mass_mₑ": 8.6, "electron_masses_by_direction_mₑ": {"in the ab plane": 6.7, "along c": 21}, "electron_density_of_states_mass_mₑ": 10, "effective_density_of_conduction_states_at_300_K_per_cm3": 8.1e+20, "conduction_bottom_at": "M", "distance_to_the_next_conduction_band_of_its_spin_eV": 0.0, "distance_to_the_conduction_bottom_of_the_other_spin_eV": 0.17, "hole_mass_mₑ": 2.7, "hole_masses_by_direction_mₑ": {"in the ab plane": 2.9, "along c": 2.4}, "hole_density_of_states_mass_mₑ": 3.5, "effective_density_of_valence_states_at_300_K_per_cm3": 1.6e+20, "valence_top_at": "Γ", "distance_to_the_next_valence_band_of_its_spin_eV": 0.0, "distance_to_the_valence_top_of_the_other_spin_eV": 0.02}, "structure": {"cell": {"a": 5.113, "c": 11.03}, "sites": [["Sr", "2b", 0, 0, 0], ["Co", "2c", "1/3", "2/3", 0.25], ["Pu", "2d", "2/3", "1/3", 0.25], ["O", "12i", 0.013, 0.372, 0.1513]], "relaxed_in": "r²SCAN+U (U = 2.3 eV on Co)", "starting_structure": "a calculated one from the Alexandria database"}, "ground_state": {"method": "r²SCAN+U", "program": "dft", "energy_above_hull_meV_per_atom": 75, "magnetic_order": "ferromagnetic", "kind_of_order_is_decided_in_this_method": false}, "notes_on_the_results": {"notes": ["Two bands of one spin meet at the valence top, to within 5 meV.", "The gap of these bands, 1.39 eV, is well under HSE06's, 2.52, so their edges may be other states than the real ones, or have other shapes.", "The remaining notes are on the crystal's structure and ground state.", "The ground state's moments on plutonium are the spins alone, without the orbital moments that spin–orbit coupling brings. The real moments on plutonium, and their order, may be quite different, or they may vanish.", "The magnetic order is undecided, since the lowest states are too close to rank with confidence."]}, "run_times": {"this_property": ["r²SCAN+U single point with band energies, 5 runs (18 atoms, 256 k-points, spin-polarised): from 16 s (bands at 35 k-points) to 79 s (bands at 320 k-points) on 16 vCPUs, summing to 3.7 min.", "BoltzTraP2, band interpolation and Boltzmann transport (18 atoms, 21 bands, 251 irreducible k-points): 8 s on 4 vCPUs (AMD EPYC).", "Together these used 59 vCPU-minutes."]}}